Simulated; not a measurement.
{"formula": "Zr4Co4Si7", "space_group": "I4/mmm", "property": "vacancy", "of": {"defect": "Si vacancy", "site": ["Si", "8i", 0.4082, 0, 0], "charge": 0}, "method": {"name": "r²SCAN supercell, relaxed in a fixed cell", "program": "dft", "known_error": "In 25 pure metals the vacancy's energy was 0.3 eV from the measured one on average and up to 1.1 eV off; no alloy or metallic compound was checked, and of magnetic compounds only two oxides, whose O vacancies were 0.3 and 0.9 eV too high."}, "notes": ["It is in a supercell of 60 atoms that repeats every 9.4 Å.", "In the compound the chemical potential of Si is at most its element's, and wherever it is lower, the vacancy costs less by as much.", "An element's sites are numbered in the order in which the structure lists them.", "The remaining notes are on the crystal's structure and ground state.", "r²SCAN puts the magnetic metals Cr, Fe and Co too low in energy beside many of their compounds, so one that has been made can seem unstable, most of all where that element is among its competing phases."], "values": {"formation_energy_with_its_atom_put_in_its_element_eV": 1.98, "the_same_with_no_atom_moved_eV": 2.35, "element_as": "Si (space group Fd-3m)", "change_of_net_moment_muB": 0.0}, "structure": {"cell": {"a": 12.879, "c": 5.041}, "sites": [["Zr", "8h", 0.3621, 0.3621, 0], ["Zr", "8i", 0.1976, 0, 0], ["Co", "16k", 0.1473, 0.6473, 0.25], ["Si", "4e", 0, 0, 0.249], ["Si", "8h", 0.2116, 0.2116, 0], ["Si", "8i", 0.4082, 0, 0], ["Si", "8j", 0.1952, 0.5, 0]], "relaxed_in": "r²SCAN", "starting_structure": "a calculated one from the Materials Project"}, "ground_state": {"method": "r²SCAN", "program": "dft", "energy_above_hull_meV_per_atom": 10, "magnetic_order": "none"}, "notes_on_the_results": {"notes": ["Of the sites that DFT relaxed, the cheapest is Si3.", "Relaxing moves the nearest atoms: 3 Si by between 0.10 Å inwards and 0.15 Å outwards; 4 Co by 0.08 Å outwards; 1 Zr by 0.23 Å inwards.", "A learned potential (PET-OMat) gave DFT its first guess, and found no other low minimum by pushing the atoms around this vacancy. Further sites were relaxed only with that potential, which puts Si4, Si2 and Si1 higher, though it can misrank them."]}, "run_times": {"this_property": ["The learned potential PET-OMat, relaxations of a supercell with a vacancy (59 atoms, 4 defect positions): 32 s on 16 vCPUs (AMD EPYC).", "r²SCAN relaxation in a fixed cell, 2 runs (18 k-points): 32 s (60 atoms, 4 steps) and 38 s (59 atoms, 5 steps) on 16 vCPUs (AMD EPYC).", "r²SCAN single point, 5 runs: from 29 s (59 atoms, 18 k-points) to 2.5 min (59 atoms, 180 k-points) on 16 vCPUs (AMD EPYC), summing to 5.8 min.", "r²SCAN single point (30 atoms, 36 k-points): 24 s on 4 vCPUs (AMD EPYC).", "Together these used 2.0 vCPU-hours.", "Its runs, timed or not, include those on the perfect crystal, but not any shared ones behind its element's energy."]}}